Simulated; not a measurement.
{"formula": "CsCdAuTe2", "space_group": "Cmme", "property": "refractive index and optical absorption", "method": {"name": "r²SCAN+rVV10 by independent particles, moved to HSE06's gap, without excitons, local fields, phonons or spin–orbit coupling", "program": "dft", "known_error": "In our tests on 54 crystals with direct gaps over 1.2 eV, it missed the refractive index measured below the gap by 3% on average, while Abbe numbers were about a quarter too high, and absorption near the edge was often only half the measured."}, "notes": ["If p, d or f levels of Au and Te form a band edge, spin–orbit coupling mixes them, which can brighten a weak or forbidden transition, though not one that parity forbids, and can shrink the spread between polarisations.", "The onsets share the error of HSE06's gap. In our tests on 150 semiconductors to which it gave 1 to 4 eV, HSE06 missed the measured gap by 0.3 eV on average, and was up to about 1 eV too narrow in ionic ones.", "Coordinates of k are in the reciprocal axes of the conventional cell.", "The remaining notes are on the crystal's structure and ground state.", "The gap in r²SCAN+rVV10 is typically 20 to 30% too narrow, by our tests.", "With spin–orbit coupling a gap in r²SCAN+rVV10 is usually too narrow, so it needn't be nearer the real one than the gap without."], "caution": "Some of these results are doubtful; see the notes after them.", "structure": {"cell": {"a": 6.881, "b": 14.983, "c": 6.923}, "sites": [["Cs", "4g", 0, 0.25, 0.2723], ["Cd", "4a", 0.25, 0, 0], ["Au", "4d", 0, 0, 0.5], ["Te", "8m", 0, 0.1146, 0.7789]], "relaxed_in": "r²SCAN+rVV10", "starting_structure": "a calculated one from the Alexandria database"}, "values": {"refractive_index_at_long_wavelengths": 2.5, "electronic_permittivity": 6.27, "refractive_index_at_589_nm": 2.73, "refractive_index_at_589_nm_by_polarisation": {"along a": 2.66, "along b": 2.74, "along c": 2.8}, "birefringence_at_long_wavelengths": 0.125, "birefringence_at_589_nm": 0.144, "abbe_number": null, "onset_of_direct_absorption_at_1_per_μm_eV": 2.89, "onset_above_band_gap_eV": 0.32, "onset_of_direct_absorption_at_10_per_μm_eV": 3.21, "direct_absorption_at_589_nm_per_μm": 0, "efficiency_of_an_ideal_solar_cell_0.5_μm_thick_by_direct_absorption_percent": 5.7}, "ground_state": {"method": "r²SCAN+rVV10", "program": "dft", "energy_above_hull_meV_per_atom": 6, "magnetic_order": "none"}, "notes_on_the_results": {"notes": ["Every transition is moved up by 0.47 eV, which makes the least direct gap 2.73 eV, as in HSE06. The band gap in HSE06 is 2.57 eV, and without phonons nothing is absorbed between the two.", "The transition across r²SCAN+rVV10's least direct gap, at a point near k = (0.35, 1, 0.44), is weak: its Kane energy 2|p|²/m is 0.54 eV, as a mean over polarisations (0.00 along a, 1.6 along b and 0.00 along c). The first transition at that point whose mean Kane energy is 1 eV or more lies 0.63 eV higher.", "Some polarisation reaches 1 per μm at 2.73 eV, and at 3.15 eV all of them do, a spread of 0.43 eV. By axis, it is first reached at 3.15 eV along a, 2.73 eV along b and 3.12 eV along c.", "Up to 10 eV, the mean ε₂, smoothed by 0.1 eV, has a peak of 11 at 5.4 eV.", "The mean index rises by 0.2228 from 656 to 486 nm, for an Abbe number of 7.8, which doesn't count, since the crystal absorbs at or near those wavelengths.", "Sunlight (AM1.5G) offers 5.4 mA/cm² above the band gap of 2.57 eV, of which a film 500 nm thick on a mirror, with no reflection at its front, absorbs 2.8 by direct transitions. With only the radiative loss of a perfect absorber with that gap, a film's efficiency would be 5.7%.", "Spin–orbit coupling, which is left out, narrows the least direct gap by 0.18 eV, and may move the onsets by as much."]}, "run_times": {"this_property": ["HSE06 single point with band energies (10 atoms, 36 k-points, bands at 6 k-points): 24 s on 16 vCPUs (AMD EPYC).", "r²SCAN+rVV10 single point with independent-particle optics (10 atoms, 48 k-points, 24-point k-mesh for the optics, 141 bands, k·p interpolation between the k-points): 78 s on 4 vCPUs (AMD EPYC).", "r²SCAN+rVV10 single point with independent-particle optics (10 atoms, 48 k-points, 1 k-point for the optics, 21 empty bands): 32 s on 4 vCPUs (AMD EPYC).", "Together these used 14 vCPU-minutes."]}}